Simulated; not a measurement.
{"material": "amorphous SiO₂/largely crystalline HfO₂ with an oxide layer of 75% Zr and 25% Na", "family": "dipole layers between amorphous silica and largely crystalline hafnia", "design": {"dopant": "Zr", "codopant": "Na", "share": 25}, "added_cations_1e14_per_cm2": {"Na": 1.81, "Zr": 5.44}, "method": "Learned potentials made this structure. NEP89 quenched the two films, and PET-MAD relaxed them, and then, with every mass set to 25 u, melted the middle of the stack at 5000 K, held it at 3200 K for 4.5 ps, cooled it to 1400 K in 9 ps and then to 100 K, and relaxed it. r²SCAN at 500 eV (PAW, Γ point, dipole correction) then relaxed it for up to 12 steps, towards 0.12 eV/Å. Atoms tagged 0 stayed where the potentials put them, and those tagged 2 moved as one body. The undoped stacks' and crystalline oxides' values were calculated beforehand in the DFT code, with the same PAW files. A threshold shift is the vacuum step of a blank, which is the same stack with a layer of HfO₂, less this stack's.", "check_against_measurements": "This method missed its check: for six elements, differences between mean shifts were 0.32 V off, where 0.25 was allowed and predicting no change gives 0.44. That supports a large change's direction, and not its size. The other quantities are unchecked. No measured shift was compared for Na. No measured shift was compared for Zr.", "limits": "There is no silicon channel, gate metal or fixed charge, and the layer was put at the interface by hand. The potentials have no explicit long-range electrostatics. PET-MAD's energies favour large dipoles more than r²SCAN's do, so it probably exaggerates differences between layers. The slab's free faces can set its gap. The melt's height is fixed by an assumed volume for each oxide, which the added thickness mostly repeats.", "note": "This is one small glass. Its step scatters from glass to glass by 0.6 to 1.2 V, depending on the layer, so only the mean of many is a prediction. A state's shares are as the DFT code divides it among the atoms, and another division would give other shares.", "zero_of_the_shifts": "The blank only adds HfO₂ to HfO₂, which should shift nothing, yet its vacuum step lies 0.26 ± 0.05 V from that of the stack with no layer, for an unknown cause. So the zero of these shifts is unsure by about that much, and those from the blank were mostly more negative than the measured ones.", "threshold_shift_of_all_cells_V": {"mean": -0.462, "standard_error": 0.076, "cells": 128, "mean_from_the_stack_with_no_layer": -0.198}, "r2SCAN": {"vacuum_step_hafnia_less_silica_eV": 0.239, "slab_gap_eV": 4.018, "highest_filled_state_shares": {"O": 0.96, "Si": 0.0, "Hf": 0.04, "Zr": 0.0, "Na": 0.0}, "lowest_empty_state_shares": {"O": 0.66, "Si": 0.25, "Hf": 0.01, "Zr": 0.04, "Na": 0.04}, "threshold_shift_V": -1.529, "largest_force_left_eV_per_angstrom": 0.108, "dopants": {"Na": {"effective_coordination_number": 3.52, "oxygen_bond_angstrom": 2.345, "share_of_its_oxygens_on_Si": 0.57, "share_of_its_oxygens_on_Hf": 0.43}, "Zr": {"effective_coordination_number": 5.55, "oxygen_bond_angstrom": 2.103, "share_of_its_oxygens_on_Si": 0.08, "share_of_its_oxygens_on_Hf": 0.92}}, "Si_O_Si_bridges": 46, "oxygens_on_one_Si": 4, "O_O_bonds": 0}, "structure_from_the_learned_potentials": {"cell_angstrom": [10.5, 10.5, 29.0], "elements": "O O O Si O Si Si Si Si O O O Si O O Si O O Si O Si O O Si O Si O Si O Si O O O O O Si O O Si O Si O O O O O O Si O O O O O O O Si O Si Si Si Si O Si O O O O O Si O O O O Hf O Hf Hf O O O O O O O O O Hf Hf O O O Hf O Hf O O O O Hf O Hf O O O Hf O Hf Hf O O O O Hf Hf Hf O Hf Hf O Hf O O O Hf Hf Hf O O O Hf O Hf O O O O O O O O Hf O O O O Zr O O Zr O Zr O O Zr Zr Na O O O O O O O Zr Na", "tags": "101001111001011111000011000010001111110101010010000100011110101101010100221221221222211121211122222122112111212212211112111122121221112121111222111111111111111111111", "positions_angstrom": [[2.356, 5.146, 10.584], [8.64, 5.703, 7.6], [2.341, 9.79, 9.142], [5.654, 4.928, 6.79], [6.681, 10.021, 8.9], [6.188, 1.019, 9.129], [9.988, 6.818, 12.638], [2.384, 6.433, 11.641], [1.383, 4.698, 9.333], [6.353, 4.644, 8.237], [8.553, 8.902, 7.482], [1.739, 2.245, 12.587], [1.719, 0.686, 8.581], [8.612, 0.267, 11.981], [5.792, 6.626, 11.305], [9.77, 9.775, 11.39], [4.895, 0.985, 10.074], [0.74, 10.368, 11.724], [2.967, 1.622, 6.012], [2.766, 3.223, 5.701], [8.082, 9.222, 8.979], [2.188, 3.916, 8.07], [7.388, 7.999, 9.874], [1.905, 1.023, 11.562], [8.873, 7.211, 5.453], [7.969, 4.474, 8.447], [9.904, 9.843, 5.441], [2.728, 4.519, 6.655], [9.436, 5.476, 11.894], [0.227, 0.651, 5.982], [0.451, 7.987, 6.822], [4.494, 1.259, 5.518], [8.699, 2.87, 11.862], [9.376, 9.77, 9.786], [8.079, 4.502, 10.017], [3.071, 8.376, 9.348], [1.66, 1.526, 9.986], [5.625, 9.348, 11.62], [8.563, 2.838, 6.059], [6.208, 1.361, 12.253], [8.208, 5.837, 6.029], [7.362, 1.77, 9.982], [2.876, 1.287, 7.606], [9.124, 1.325, 15.965], [8.455, 3.114, 7.673], [5.592, 3.574, 5.925], [9.244, 6.838, 14.05], [9.53, 8.482, 6.268], [0.432, 0.506, 7.598], [6.58, 5.996, 5.982], [1.726, 0.815, 5.32], [2.446, 7.747, 10.699], [4.114, 5.325, 6.916], [0.811, 6.047, 8.609], [7.326, 1.817, 5.644], [5.894, 8.084, 10.563], [6.033, 6.803, 13.942], [4.993, 0.379, 11.594], [5.251, 6.015, 12.759], [1.43, 6.865, 7.357], [7.733, 1.563, 11.589], [1.761, 5.754, 6.206], [9.312, 4.147, 11.029], [0.112, 3.923, 10.045], [8.563, 4.352, 5.373], [3.648, 6.331, 12.64], [5.712, 1.647, 7.757], [4.686, 8.266, 9.484], [5.797, 2.002, 6.186], [9.678, 8.248, 11.908], [2.737, 7.598, 7.987], [9.898, 2.016, 5.678], [8.132, 3.072, 21.867], [9.606, 10.071, 23.251], [3.908, 9.763, 14.754], [9.608, 3.071, 23.251], [1.769, 8.321, 22.148], [5.714, 4.726, 16.406], [0.402, 4.819, 23.619], [2.882, 6.571, 21.864], [1.905, 1.433, 15.801], [5.603, 6.573, 21.67], [8.461, 1.322, 23.68], [3.21, 4.821, 23.678], [8.13, 6.574, 21.868], [0.422, 3.66, 14.849], [3.381, 3.069, 19.453], [7.891, 6.142, 15.294], [0.401, 8.322, 23.622], [2.334, 6.508, 17.779], [5.602, 10.072, 21.67], [6.346, 1.418, 18.306], [9.227, 5.422, 16.482], [8.71, 6.488, 19.75], [0.355, 3.07, 21.663], [5.65, 1.321, 23.627], [2.884, 3.072, 21.863], [8.461, 8.324, 23.68], [4.356, 3.07, 23.254], [2.29, 1.418, 20.011], [7.019, 1.323, 22.155], [3.208, 1.322, 23.677], [9.738, 4.789, 19.52], [4.819, 5.913, 18.634], [7.02, 4.822, 22.154], [7.839, 3.089, 18.006], [3.146, 6.72, 19.56], [8.753, 9.831, 19.72], [0.353, 10.07, 21.664], [7.239, 4.944, 20.155], [0.353, 6.572, 21.665], [8.462, 4.824, 23.679], [5.944, 7.986, 17.968], [7.017, 8.323, 22.157], [1.771, 4.82, 22.148], [4.431, 0.83, 18.515], [2.194, 2.882, 14.445], [0.416, 0.713, 17.107], [3.157, 3.658, 17.616], [4.353, 10.071, 23.255], [9.721, 8.151, 19.243], [2.19, 10.186, 17.626], [10.082, 0.723, 19.016], [6.454, 4.66, 18.393], [1.77, 1.322, 22.148], [9.606, 6.572, 23.251], [2.554, 4.807, 20.084], [5.65, 4.821, 23.624], [2.007, 8.342, 20.058], [4.353, 6.57, 23.254], [5.605, 3.071, 21.67], [8.158, 10.007, 16.046], [10.495, 2.79, 17.681], [7.257, 8.313, 20.036], [3.208, 8.321, 23.676], [4.402, 8.464, 19.179], [0.401, 1.322, 23.619], [5.379, 3.096, 19.091], [7.417, 6.478, 18.145], [7.638, 1.315, 19.996], [9.382, 2.85, 19.358], [2.881, 10.072, 21.864], [8.13, 10.072, 21.867], [5.649, 8.321, 23.629], [5.867, 1.86, 16.374], [3.024, 10.044, 19.407], [5.52, 4.432, 12.896], [7.39, 7.971, 16.106], [3.688, 5.451, 16.722], [7.004, 9.93, 14.443], [3.943, 0.615, 16.174], [7.639, 4.036, 14.848], [1.1, 6.578, 12.608], [5.543, 8.668, 14.925], [9.37, 3.442, 16.003], [0.341, 7.509, 17.28], [10.043, 9.507, 16.458], [3.409, 0.4, 11.942], [7.591, 10.133, 18.034], [4.124, 1.995, 14.575], [3.491, 4.453, 14.928], [5.496, 9.686, 16.784], [4.809, 7.251, 16.412], [5.558, 3.438, 14.862], [5.721, 4.22, 10.562]]}, "structure_after_r2SCAN": {"cell_angstrom": [10.5, 10.5, 29.0], "elements": "O O O Si O Si Si Si Si O O O Si O O Si O O Si O Si O O Si O Si O Si O Si O O O O O Si O O Si O Si O O O O O O Si O O O O O O O Si O Si Si Si Si O Si O O O O O Si O O O O Hf O Hf Hf O O O O O O O O O Hf Hf O O O Hf O Hf O O O O Hf O Hf O O O Hf O Hf Hf O O O O Hf Hf Hf O Hf Hf O Hf O O O Hf Hf Hf O O O Hf O Hf O O O O O O O O Hf O O O O Zr O O Zr O Zr O O Zr Zr Na O O O O O O O Zr Na", "tags": "101001111001011111000011000010001111110101010010000100011110101101010100221221221222211121211122222122112111212212211112111122121221112121111222111111111111111111111", "positions_angstrom": [[2.302, 5.161, 10.606], [8.64, 5.703, 7.6], [2.316, 9.791, 9.13], [5.654, 4.928, 6.79], [6.681, 10.021, 8.9], [6.187, 1.019, 9.129], [9.92, 6.833, 12.682], [2.321, 6.466, 11.65], [1.366, 4.696, 9.34], [6.353, 4.644, 8.237], [8.553, 8.902, 7.482], [1.722, 2.313, 12.456], [1.719, 0.686, 8.581], [8.588, 0.275, 11.942], [5.724, 6.651, 11.198], [9.756, 9.776, 11.384], [4.887, 0.996, 10.056], [0.718, 10.393, 11.702], [2.967, 1.622, 6.012], [2.766, 3.223, 5.701], [8.082, 9.222, 8.979], [2.188, 3.916, 8.07], [7.376, 8.005, 9.854], [1.884, 1.036, 11.519], [8.873, 7.211, 5.453], [7.969, 4.474, 8.447], [9.904, 9.843, 5.441], [2.728, 4.519, 6.655], [9.431, 5.502, 11.866], [0.227, 0.651, 5.982], [0.451, 7.987, 6.822], [4.494, 1.259, 5.518], [8.688, 2.879, 11.852], [9.384, 9.756, 9.773], [8.067, 4.506, 10.013], [3.053, 8.387, 9.344], [1.639, 1.544, 9.95], [5.611, 9.374, 11.59], [8.563, 2.838, 6.059], [6.185, 1.408, 12.22], [8.208, 5.837, 6.029], [7.363, 1.777, 9.963], [2.876, 1.287, 7.606], [9.151, 1.37, 15.692], [8.455, 3.114, 7.673], [5.592, 3.574, 5.925], [9.106, 6.858, 14.046], [9.53, 8.482, 6.268], [0.432, 0.506, 7.598], [6.58, 5.996, 5.982], [1.726, 0.815, 5.32], [2.404, 7.757, 10.676], [4.114, 5.325, 6.916], [0.811, 6.047, 8.609], [7.326, 1.817, 5.644], [5.872, 8.122, 10.52], [6.0, 6.854, 13.815], [4.97, 0.405, 11.583], [5.214, 6.058, 12.659], [1.43, 6.865, 7.357], [7.72, 1.579, 11.575], [1.761, 5.754, 6.206], [9.3, 4.163, 11.032], [0.079, 3.922, 10.015], [8.563, 4.352, 5.373], [3.613, 6.394, 12.603], [5.712, 1.647, 7.757], [4.666, 8.332, 9.445], [5.797, 2.002, 6.186], [9.653, 8.265, 11.92], [2.737, 7.598, 7.987], [9.898, 2.016, 5.678], [7.855, 3.11, 21.527], [9.329, 10.109, 22.912], [3.879, 9.812, 14.554], [9.33, 3.109, 22.912], [1.491, 8.359, 21.809], [5.726, 4.885, 16.104], [0.125, 4.857, 23.28], [2.604, 6.609, 21.524], [1.854, 1.536, 15.608], [5.326, 6.611, 21.33], [8.184, 1.36, 23.34], [2.932, 4.859, 23.338], [7.853, 6.612, 21.528], [0.385, 3.78, 14.564], [3.301, 3.081, 19.162], [7.746, 6.145, 15.392], [0.124, 8.36, 23.282], [2.282, 6.556, 17.53], [5.324, 10.109, 21.331], [6.248, 1.396, 18.004], [9.252, 5.406, 16.329], [8.593, 6.501, 19.45], [0.078, 3.108, 21.324], [5.373, 1.359, 23.287], [2.607, 3.109, 21.524], [8.184, 8.361, 23.341], [4.078, 3.108, 22.914], [2.117, 1.464, 19.685], [6.742, 1.36, 21.816], [2.931, 1.36, 23.337], [9.617, 4.83, 19.258], [4.749, 5.947, 18.372], [6.743, 4.86, 21.814], [7.763, 3.094, 17.742], [3.08, 6.751, 19.323], [8.657, 9.91, 19.457], [0.075, 10.108, 21.325], [7.072, 5.051, 19.834], [0.076, 6.61, 21.325], [8.185, 4.862, 23.34], [5.888, 8.064, 17.785], [6.74, 8.361, 21.817], [1.494, 4.858, 21.809], [4.302, 0.921, 18.302], [2.168, 2.991, 14.285], [0.395, 0.768, 16.881], [3.15, 3.717, 17.332], [4.075, 10.109, 22.915], [9.554, 8.197, 18.976], [2.152, 10.224, 17.352], [9.986, 0.771, 18.768], [6.339, 4.628, 18.094], [1.492, 1.36, 21.808], [9.329, 6.61, 22.912], [2.456, 4.829, 19.78], [5.373, 4.859, 23.284], [1.866, 8.373, 19.735], [4.076, 6.608, 22.914], [5.328, 3.108, 21.33], [8.229, 10.04, 15.762], [10.455, 2.841, 17.451], [7.055, 8.357, 19.654], [2.931, 8.359, 23.336], [4.294, 8.499, 18.942], [0.124, 1.36, 23.28], [5.309, 3.099, 18.806], [7.365, 6.443, 17.727], [7.474, 1.314, 19.718], [9.306, 2.884, 19.08], [2.603, 10.11, 21.525], [7.853, 10.11, 21.528], [5.372, 8.359, 23.289], [5.76, 1.95, 16.129], [2.934, 10.077, 19.166], [5.493, 4.473, 12.716], [7.306, 8.115, 15.945], [3.654, 5.571, 16.478], [6.964, 10.012, 14.238], [3.84, 0.669, 15.958], [7.614, 4.068, 14.688], [1.049, 6.619, 12.63], [5.529, 8.741, 14.753], [9.357, 3.481, 15.736], [0.362, 7.618, 17.074], [10.112, 9.552, 16.156], [3.377, 0.399, 11.881], [7.633, 10.255, 17.702], [4.057, 2.045, 14.322], [3.494, 4.524, 14.705], [5.402, 9.798, 16.655], [4.741, 7.351, 16.195], [5.508, 3.469, 14.641], [5.695, 4.201, 10.495]]}, "run_times": ["melt and quench of 2 cells with the learned potential PET-MAD, 64 runs (165 atoms): 2,110 to 6,546 s each on 4 vCPUs (AMD EPYC, Intel Xeon).", "r²SCAN relaxation, 128 runs (165 atoms): 109 to 1,124 s each on 16 vCPUs (AMD EPYC, Intel Xeon).", "HSE06 single point, 4 runs (165 atoms): 453 to 757 s each on 16 vCPUs (AMD EPYC)."]}